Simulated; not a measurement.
{"formula": "MoMn2Pt9", "space_group": "P4/mmm", "property": "electric field gradients and quadrupole couplings", "method": {"name": "r²SCAN", "program": "dft", "known_error": "These runs use the DFT code's usual PAW data, as the ground state did."}, "notes": ["The gradients are for atoms at rest. Vzz is the tensor's principal value of largest size. A coupling is the size of eQVzz/h, for the isotope's tabulated quadrupole moment Q (Stone, IAEA, INDC(NDS)-0833, 2021). A site's number counts its element's sites in the structure's order.", "Spin–orbit coupling is left out, which can move the gradients at and beside Pt. In our tests it moved some heavy elements' by next to nothing, and Bi's in Bi₂Se₃ by over half.", "The gradients are those of the magnetic state, whose order, uneven filling of the orbitals or slight distortion can give a site a gradient or an asymmetry that the structure's symmetry forbids. Where it makes a site's atoms differ, the largest is given. An NQR line leaves out the hyperfine field of that order, which would split it.", "The remaining notes are on the crystal's structure and ground state.", "r²SCAN can give a metal moments that are too large, or that the real one lacks, and can choose the wrong order."], "caution": "Some of these results are doubtful; see the notes after them.", "structure": {"cell": {"a": 3.92, "c": 11.787}, "sites": [["Mo", "1a", 0, 0, 0], ["Mn", "2g", 0, 0, 0.3375], ["Pt", "1c", 0.5, 0.5, 0], ["Pt", "2e", 0, 0.5, 0.5], ["Pt", "2h", 0.5, 0.5, 0.3327], ["Pt", "4i", 0, 0.5, 0.1641]], "relaxed_in": "r²SCAN", "starting_structure": "a calculated one from the Alexandria database"}, "values": {"sites": {"Mo": {"Vzz_1e21_V_per_m2": null}, "Mn": {"Vzz_1e21_V_per_m2": 0.49, "asymmetry": 0.0, "isotope": "55Mn", "quadrupole_coupling_size_MHz": 3.88, "highest_NQR_line_MHz": 1.16}, "Pt1": {"Vzz_1e21_V_per_m2": -5.24, "asymmetry": 0.0, "Vzz_axis": "along c"}, "Pt2": {"Vzz_1e21_V_per_m2": -2.82, "asymmetry": 0.03, "Vzz_axis": "at right angles to c"}, "Pt3": {"Vzz_1e21_V_per_m2": -2.49, "asymmetry": 0.0, "Vzz_axis": "along c"}, "Pt4": {"Vzz_1e21_V_per_m2": -4.43, "asymmetry": 0.2, "Vzz_axis": "at right angles to c"}}}, "ground_state": {"method": "r²SCAN", "program": "dft", "energy_above_hull_meV_per_atom": 8, "magnetic_order": "ferromagnetic"}, "notes_on_the_results": {"notes": ["In 10²¹ V/m², Vzz comes out as +0.11 (asymmetry 0.00) at Mo. That isn't given as a value, since it changes much with the k-points.", "At Pt2, a coarser mesh of k-points changes the gradient by 9%.", "At Pt3, a coarser mesh of k-points changes the gradient by 5%.", "By Löwdin's projections in the DFT code, Pt1's d orbitals hold 8.90 electrons, and dxy + dx²−y² − (dxz + dyz)/2 − dz² is −0.07, with z along the axis of Vzz; Pt2's d orbitals hold 9.02 electrons, and dxy + dx²−y² − (dxz + dyz)/2 − dz² is +0.10, with z along the axis of Vzz; Pt4's d orbitals hold 8.95 electrons, and dxy + dx²−y² − (dxz + dyz)/2 − dz² is +0.01, with z along the axis of Vzz. These counts move charge from anions to cations, so they compare only between sites with like neighbours, and to about 0.03 electron. A positive imbalance makes Vzz more positive, but uneven p orbitals, which aren't counted, often outweigh it.", "The gradient at Pt1, Pt2, Pt3 and Pt4 is what is left of large parts that cancel.", "At Mn, a coarser mesh of k-points may change the gradient by up to a quarter, or by 0.04 × 10²¹ V/m² where it is small.", "We haven't compared a gradient at Pt1, Pt2, Pt3 and Pt4 with measurement, so the known error doesn't cover it."]}, "run_times": {"this_property": ["r²SCAN single point with electric field gradients (12 atoms, 1,014 k-points, spin-polarised): 65 s on 16 vCPUs (Intel Xeon).", "r²SCAN single point with electric field gradients on a coarser k-mesh as a check (12 atoms, 486 k-points, spin-polarised): 5.2 min on 4 vCPUs (Intel Xeon).", "r²SCAN single point (12 atoms, 648 k-points, spin-polarised): 42 s on 16 vCPUs (AMD EPYC).", "Together these used 49 vCPU-minutes."]}}